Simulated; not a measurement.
{"property": "core-level binding energies and their shifts (XPS)", "surface": "bare Ge(100), with buckled dimers (p(2×2))", "species": "BCl3 (boron trichloride), after a reaction on the surface. It is split into BCl2 (bonded to the surface's Ge) and Cl (bonded to the surface's Ge). Within the adsorbate 1 B–Cl bond opened.", "structure_from": "r²SCAN+rVV10 in our DFT code relaxed it, after a search with a learned potential. That search was for the whole adsorbate and met this product on the way, so other products may lie lower, and the barrier to it wasn't calculated. In that functional it lies at -1.49 eV from the clean slab and the free adsorbate.", "series": ["Core levels of the products of the adsorption of chlorinating gases on bare Ge(100), with buckled dimers (p(2×2)), changing the gas", "Core levels of the products of the adsorption of compounds of B on bare Ge(100), with buckled dimers (p(2×2)), changing the ligands", "Core levels of the products of the adsorption of the compounds MCl3 on bare Ge(100), with buckled dimers (p(2×2)), changing the central atom M", "Core levels of the products of the adsorption of BCl3 on the bare (100) faces of group IV, changing the crystal", "Core levels of the products of the adsorption of BCl3 on Ge(100), changing how the surface is ended"], "slab": "The slab was cut from the bulk crystal, with 7 atomic layers and an H-capped back. The lowest 2 layers and their H are held. Here its cell has 56 Ge, 16 H, B and 3 Cl in all, on 1.28 nm², which makes 0.78 of the added species per nm². The p(2×2) buckling stands in for the real face's closely related c(4×2).", "definition": "A binding energy is the energy that takes one electron out of that atom's core shell, with the other electrons relaxed and the nuclei held, as in the main line of an X-ray photoelectron spectrum (XPS). It counts from the clean face's vacuum level, with the substrate's own lines held where they are on the clean face, as spectra are aligned in practice. A measured spectrum counts from the sample's Fermi level, and so lies several eV lower, so it's the distances between the lines here, the substrate's included, that compare with one. A shift is this line less the other, so that a positive one is a higher binding energy. Its initial-state part is the change in the depth of the shell's Kohn–Sham level without a hole, and its final-state part is the rest, which is negative where the hole is better screened. Satellites, multiplets and vibrations are left out.", "method": "Plane-wave PAW DFT in VASP 6.6.1, in r²SCAN, HSE06 and PBEsol, all on that one structure, with a cutoff of 450 eV, real-space projectors, Gaussian smearing of 0.05 eV, a shifted 2×2 mesh, and the Coulomb kernel cut off across the vacuum. The PAW files are Ge_d, H, B and Cl_GW. Each energy is the difference of two self-consistent total energies, with and without the hole (ΔSCF). The hole is spherical and has no spin, and the rest of the core is frozen. The runs have no spin. The electron leaves the slab. Our own classical correction turns the thin slab, with a hole in every cell, into a thick solid with one hole. It treats the hole as a charge in a layered dielectric (after Komsa and Pasquarello, Phys. Rev. Lett. 110, 095505, 2013), whose permittivity is the slab's own answer to a field in r²SCAN. With a hole the bands' fillings are held, with few or no empty bands, so VASP's warnings of too few bands and of their order are expected. The energy is minimised until a step gains under 3 meV, or for at most 16 steps (twice, if those still gain over 30), in PBEsol from the ground state's orbitals, and then in each other functional from the last one's. That aims at the state which grows out of the ground state, though where the hole pulls an empty level down, electrons can drift into it. Ge's 3d shell is in the valence, so a hole in its 3p shell stands in for one in 3d. HSE06 took one point of that mesh, plus r²SCAN's change from there to the whole mesh. Charges are Bader's, from critic2, and count the hole's own. They're only a rough guide to a shift, since a hole makes its atom's basin swell, and the border between two atoms of one element moves easily. So a species' gain of Bader electrons overstates what the hole draws from the slab, most of all where its atom is bonded to the surface. A bond here is a distance within about 0.4 Å of the sum of two covalent radii.", "scale": "The calculation gives only differences, so each functional is made to match one measured line of each element, which no shift depends on: B 1s at 199.98 eV in BCl3 gas (as given by Beach, 1985); Cl 2p3/2 at 207.39 eV in HCl gas (as given by Beach, 1985); Ge 3d5/2 at 36.85 eV in GeH4 gas (our estimate from the unresolved doublet's 36.9 eV in Perry and Jolly, 1973, on a later calibration).", "known_errors": "Our lab check was on bare and ended faces of Si, Ge, diamond and SiC, small organic molecules on Si and Ge, and bare III–V faces. r²SCAN missed 31 measured shifts between two lines of one element in one sample by 0.12 eV on average, or 25% of their mean size (HSE06 by 0.12 eV and PBEsol by 0.14 eV), and by 0.6 at most, and had the right sign in 24 of the 25 of 0.2 eV or more. It missed 6 distances between lines of unlike elements by 0.17 eV on average, or 0.06% (HSE06 by 0.16 eV and PBEsol by 0.24 eV), and by 0.3 at most. In a change of those from one species or surface to another it missed by 0.23 eV, or 25% of the changes' mean size. That met our own marks. It had no case like this one, with such a species on this sort of substrate, so these values' errors may be larger. On the molecules by which we chose the PAW files, r²SCAN's shifts differed on average from those of all-electron PySCF, whose whole core relaxes, by 0.10 eV for B (3%; 5 molecules; 0.12 eV in the final-state part alone), 0.09 eV for Cl (3%; 7 molecules; 0.03 eV in the final-state part alone) and 0.04 eV for Ge (1%; 5 molecules; 0.10 eV in the final-state part alone). In tests on a few insulators and semiconductors, a line moved by 0.03 eV on average and 0.16 at most with the holes twice as far apart, at the same coverage (21 holes, in PBEsol); by 0.03 eV on average and 0.10 at most with a thicker slab (9 holes, in PBEsol); by 0.01 eV on average and 0.08 at most with a finer k-mesh (15 holes, in PBEsol); by 0.03 eV on average and 0.13 at most with a cutoff of 600 eV and exact projectors (9 holes, in r²SCAN). No shift of a surface species from a free molecule was checked against measurements, and such a one also has the error of the face's vacuum level. The lines are for this coverage, and include the field of the species in the other cells. In three PBEsol tests outside metals, a quarter of the coverage moved a line by 0.14 to 0.37 eV, or 14 to 27% of the species' change to the vacuum level. A line also depends on its structure: bonds 0.02 Å shorter moved one molecule's Hf 4f by 0.22 eV.", "substrate": {"about": "Its own lines are of a hole on one atom near the clean slab's middle, which is only 4 Å under its outermost atoms, moved by their initial-state shifts to the mean of that element's atoms there.", "binding_energy_eV": {"Ge 3d5/2": {"r²SCAN": 33.8, "HSE06": 33.82, "PBEsol": 33.82}}, "standard_deviation_of_those_atoms'_levels_in_r²SCAN_eV": {"Ge": 0.07}, "electronic_permittivity_in_the_slab's_middle_in_r²SCAN": 16.1, "change_of_the_vacuum_level_from_the_clean_face's_in_r²SCAN_eV": 0.3}, "lines": [{"line": "B 1s", "atom": "B1", "which_is": "B in BCl2, bonded to 2 Cl, and to Ge of the surface", "atoms_like_it_with_itself": 1, "bond_lengths_ang": {"Cl": [1.74, 1.74], "surface Ge": [2.05]}, "height_over_the_clean_face's_outermost_heavy_atom_ang": 1.5, "doubt": "Its energy was slow to settle, probably as electrons drifted into a level that the hole pulls down. So every functional's value may include some or all of that transfer, and a measured line may be split, or lie higher. ", "binding_energy_eV": {"r²SCAN": 195.91, "HSE06": 195.98, "PBEsol": 196.04}, "shifts": [{"from": "free BCl3's B bonded to 3 Cl", "eV": {"r²SCAN": -4.07, "HSE06": -4.0, "PBEsol": -3.94}, "initial-state_part_in_r²SCAN_eV": -1.04, "final-state_part_in_r²SCAN_eV": -3.03}], "in_r²SCAN": {"bader_charge_without_and_with_the_hole_e": [1.29, 0.1], "species'_gain_of_bader_electrons_with_the_hole": 0.92, "correction_for_the_hole's_images_already_included_eV": 2.34}}, {"line": "Cl 2p3/2", "atom": "Cl2", "which_is": "Cl, bonded to Ge of the surface", "atoms_like_it_with_itself": 1, "bond_lengths_ang": {"surface Ge": [2.2]}, "height_over_the_clean_face's_outermost_heavy_atom_ang": 1.6, "binding_energy_eV": {"r²SCAN": 203.08, "HSE06": 203.03, "PBEsol": 203.06}, "shifts": [{"from": "free BCl3's Cl bonded to B", "eV": {"r²SCAN": -3.79, "HSE06": -3.86, "PBEsol": -3.8}, "initial-state_part_in_r²SCAN_eV": -1.23, "final-state_part_in_r²SCAN_eV": -2.56}], "in_r²SCAN": {"bader_charge_without_and_with_the_hole_e": [-0.57, 0.07], "species'_gain_of_bader_electrons_with_the_hole": 0.31, "correction_for_the_hole's_images_already_included_eV": 2.48}}, {"line": "Cl 2p3/2", "atom": "Cl3", "which_is": "Cl in BCl2, bonded to B", "atoms_like_it_with_itself": 2, "bond_lengths_ang": {"B": [1.74]}, "height_over_the_clean_face's_outermost_heavy_atom_ang": 2.4, "doubt": "Its energy was slow to settle, probably as electrons drifted into a level that the hole pulls down. So every functional's value may include some or all of that transfer, and a measured line may be split, or lie higher. ", "binding_energy_eV": {"r²SCAN": 204.76, "HSE06": 204.77, "PBEsol": 204.68}, "shifts": [{"from": "free BCl3's Cl bonded to B", "eV": {"r²SCAN": -2.12, "HSE06": -2.12, "PBEsol": -2.19}, "initial-state_part_in_r²SCAN_eV": -0.07, "final-state_part_in_r²SCAN_eV": -2.05}], "in_r²SCAN": {"bader_charge_without_and_with_the_hole_e": [-0.7, 0.01], "species'_gain_of_bader_electrons_with_the_hole": 0.43, "correction_for_the_hole's_images_already_included_eV": 2.66}}, {"line": "Ge 3d5/2", "atom": "Ge4", "which_is": "surface Ge bonded to 3 Ge, and to B of the species", "atoms_like_it_with_itself": 1, "bond_lengths_ang": {"Ge": [2.45, 2.45, 2.52], "species B": [2.05]}, "height_over_the_clean_face's_outermost_heavy_atom_ang": -0.4, "binding_energy_eV": {"r²SCAN": 33.82, "HSE06": 33.88, "PBEsol": 33.83}, "shifts": [{"from": "the substrate's own line", "eV": {"r²SCAN": 0.02, "HSE06": 0.05, "PBEsol": 0.01}, "initial-state_part_in_r²SCAN_eV": -0.11, "final-state_part_in_r²SCAN_eV": 0.13}], "in_r²SCAN": {"bader_charge_without_and_with_the_hole_e": [0.11, -0.28], "correction_for_the_hole's_images_already_included_eV": 2.28}}, {"line": "Ge 3d5/2", "atom": "Ge5", "which_is": "surface Ge bonded to 3 Ge, and to Cl of the species", "atoms_like_it_with_itself": 1, "bond_lengths_ang": {"Ge": [2.46, 2.46, 2.52], "species Cl": [2.2]}, "height_over_the_clean_face's_outermost_heavy_atom_ang": -0.5, "binding_energy_eV": {"r²SCAN": 34.25, "HSE06": 34.3, "PBEsol": 34.23}, "shifts": [{"from": "the substrate's own line", "eV": {"r²SCAN": 0.45, "HSE06": 0.48, "PBEsol": 0.4}, "initial-state_part_in_r²SCAN_eV": 0.26, "final-state_part_in_r²SCAN_eV": 0.19}], "in_r²SCAN": {"bader_charge_without_and_with_the_hole_e": [0.43, 0.18], "correction_for_the_hole's_images_already_included_eV": 2.27}}], "agreement_of_the_functionals": {"shifts_whose_sign_they_agree_on": 4, "shifts_whose_sign_they_disagree_on": 0, "other_shifts_within_0.1_eV_of_zero_in_one_or_more": 1, "their_mean_span": "0.08 eV, or 4% of the shifts' mean size"}, "clean_face's_top_atoms'_binding_energies_in_r²SCAN_eV": ["Ge bonded to 3 Ge, 0.0 Å deep: 33.29", "Ge bonded to 4 Ge, 1.6 Å deep: 33.65", "Ge bonded to 3 Ge, 0.8 Å deep: 33.86"], "structure": {"about": "In Å, with z along the outward normal. The atoms with lines are numbered, and the rest of the species and the slab's nearest atoms follow.", "cell_ang": [[11.313, 0.0, 0.0], [0.0, 11.313, 0.0], [0.0, 0.0, 23.0]], "atoms": ["B1 0.00 0.00 0.00", "Cl2 2.61 -2.58 0.02", "Cl3 0.91 1.21 0.87", "Ge4 0.37 -0.34 -1.98", "Ge5 2.15 -2.12 -2.09", "Cl -1.18 -0.97 0.84", "Ge -1.52 -1.26 -3.24", "Ge 1.29 1.55 -3.23", "Ge 1.06 -4.04 -3.17", "Ge 4.07 -1.03 -3.17", "Ge -0.16 -2.65 -4.78", "Ge 2.68 0.20 -4.77"]}, "run_times": ["the ground state of a slab in VASP, in PBEsol and then r²SCAN, with its answer to a field (76 atoms): 1,029 s on 16 vCPUs (AMD EPYC).", "the ground state of a slab in VASP, in PBEsol and then r²SCAN and then HSE06 (76 atoms): 1,572 s on 16 vCPUs (AMD EPYC).", "a core hole of a slab in VASP, in PBEsol and then r²SCAN, 5 runs (76 atoms): 453 to 829 s each on 16 vCPUs (AMD EPYC, Intel Xeon).", "a core hole of a slab in VASP, in PBEsol and then r²SCAN and then HSE06, 5 runs (76 atoms): 1,047 to 2,076 s each on 16 vCPUs (AMD EPYC, Intel Xeon)."]}